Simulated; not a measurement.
{"formula": "Zr3CSe3", "space_group": "P2_1/m", "property": "relaxed structure and formation energy", "method": {"name": "r²SCAN", "program": "dft", "known_error": "On compounds other than oxides and halides in our tests, it missed measured formation enthalpies by 0.06 eV per atom and volumes by 1.6% on average. Its competing phases and elements may have used any of our builds. Put on one zero, their energies agreed within 0.13 meV per atom in nine of ten, but about one magnetic run in fifty ended in another state."}, "notes": ["A learned potential took the relaxation's first steps, and DFT finished it. No distortion of lower symmetry was looked for, except any that an order of spins or orbitals brings, so the crystal may be unstable against one.", "The hull is built from a list of measured and predicted phases of these elements, in the same method. Most of those were relaxed by a learned potential and then loosely by DFT, which in a few left the potential's cell as it was.", "In our tests the cohesive energies of 22 transition metals missed by 0.4 eV per atom on average, and a compound carries its elements' errors in proportion.", "A label such as Zr1 counts that element's sites, in the structure's order.", "The formation energy is relative to ω-Zr (lower in r²SCAN than its usual form), graphite and trigonal Se.", "Our list of phases has no other structure of this formula, so none was compared."], "caution": "Some of these results are doubtful; see the notes after them.", "structure": {"cell": {"a": 7.519, "b": 3.597, "c": 10.378, "beta": 90.98}, "sites": [["Zr", "2e", 0.0961, 0.25, 0.3919], ["Zr", "2e", 0.1176, 0.25, 0.8441], ["Zr", "2e", 0.6788, 0.25, 0.3791], ["C", "2e", 0.1201, 0.25, 0.6228], ["Se", "2e", 0.1414, 0.25, 0.1265], ["Se", "2e", 0.6201, 0.25, 0.6326], ["Se", "2e", 0.6255, 0.25, 0.1267]], "relaxed_in": "r²SCAN", "before_relaxation": {"source": "a calculated one from the Alexandria database", "space_group": "P2_1/m", "cell": {"a": 7.551, "b": 3.595, "c": 10.418, "beta": 90.67}, "sites": [["Zr", "2e", 0.097, 0.25, 0.3913], ["Zr", "2e", 0.1156, 0.25, 0.8422], ["Zr", "2e", 0.6788, 0.25, 0.3806], ["C", "2e", 0.1189, 0.25, 0.6213], ["Se", "2e", 0.145, 0.25, 0.1255], ["Se", "2e", 0.6195, 0.25, 0.6356], ["Se", "2e", 0.6256, 0.25, 0.1273]]}}, "values": {"formation_energy_eV_per_atom": -1.449, "energy_above_hull_meV_per_atom": 21, "cohesive_energy_eV_per_atom": 6.06, "band_gap_eV": 0.0, "states_at_fermi_level_per_eV_per_atom": 0.24, "unenhanced_sommerfeld_coefficient_mJ_per_K2_per_mol_of_atoms": 0.56, "density_g_per_cm3": 6.18, "volume_Å3_per_atom": 20.04, "magnetic_order": "none", "dimensions_of_bonding": 3, "is_polar": false, "nearest_neighbours_Å": {"Zr–C": 2.3, "Zr–Se": 2.64}, "neighbours": {"Zr1": "3 C (1 at 2.40 and 2 at 2.43 Å), 3 Se (1 at 2.78 and 2 at 2.81 Å) and 7 Zr at 3.14 to 3.42 Å [ZrC₃Se₃ octahedron, angles 79 to 96°]", "Zr2": "1 C at 2.30 Å, 5 Se (2 at 2.65, 2 at 2.67 and 1 at 2.93 Å) and 4 Zr (2 at 3.33 and 2 at 3.42 Å) [ZrCSe₅ octahedron, uneven bonds, angles 82 to 98°]", "Zr3": "2 C at 2.35 Å (100° apart), 4 Se (1 at 2.64, 1 at 2.67 and 2 at 2.88 Å) and 5 Zr (1 at 3.14, 2 at 3.33 and 2 at 3.41 Å) [ZrC₂Se₄ octahedron, angles 77 to 100°]", "C": "6 Zr at 2.30 to 2.43 Å", "Se1": "4 Zr (2 at 2.67, 1 at 2.78 and 1 at 2.93 Å)", "Se2": "5 Zr (1 at 2.67, 2 at 2.81 and 2 at 2.88 Å)", "Se3": "3 Zr (1 at 2.64 and 2 at 2.65 Å)"}, "lowest_mixture_of_other_formulas": [{"formula": "Zr2CSe", "space_group": "P6_3/mmc", "share_of_atoms": 0.571, "formation_energy_eV_per_atom": -1.39, "structure_is_by_analogy": true}, {"formula": "ZrSe2", "space_group": "P-3m1", "share_of_atoms": 0.429, "formation_energy_eV_per_atom": -1.577, "structure_is_from": "the Materials Project"}], "energy_above_that_mixture_meV_per_atom": 21}, "notes_on_the_results": {"notes": ["The states at the Fermi level are averaged over about 0.1 eV. Its bands overlap so little that this average may be what gives it most of them, so they and the Sommerfeld coefficient are only rough.", "Through its 3 C and 3 Se, Zr1 shares edges with 10 Zr, and corners with 6 Zr (Zr–C/Se–Zr 169 to 175°). Through its 1 C and 5 Se, Zr2 shares edges with 8 Zr, and corners with 2 Zr (Zr–C/Se–Zr 169 to 175°). Through its 2 C and 4 Se, Zr3 shares edges with 10 Zr, and corners with 4 Zr (Zr–C/Se–Zr 172 to 175°).", "No lower state came from starting with parallel spins.", "It has no gap, as the valence and conduction bands overlap, by at least 0.18 eV."]}, "run_times": {"relaxation_and_ground_state": ["The learned potential PET-MAD, first guess at the structure, which DFT may not use (14 atoms): 17 s on 4 vCPUs (AMD EPYC).", "r²SCAN single point, 2 runs (14 atoms): 18 s (120 k-points, light settings) and 20 s (36 k-points, spin-polarised) on 4 vCPUs (AMD EPYC).", "r²SCAN single point, 3 runs (14 atoms): from 11 s to 14 s (both of those: 120 k-points, spin-polarised, light settings) on 16 vCPUs (AMD EPYC), summing to 39 s.", "r²SCAN relaxation, 2 runs (14 atoms): 14 s (72 k-points, 7 steps) and 18 s (140 k-points, 6 steps) on 16 vCPUs (AMD EPYC).", "r²SCAN single point with band energies, 3 runs (14 atoms, 162 k-points): from 13 s (bands at 23 k-points) to 28 s (bands at 241 k-points) on 16 vCPUs (AMD EPYC), summing to 56 s.", "Together these used 38 vCPU-minutes."]}}